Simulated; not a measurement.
{"formula": "Ca7NbSi2N9", "space_group": "P2_1/m", "property": "dielectric response", "method": {"name": "r²SCAN perturbation theory, at 0 K", "program": "dft"}, "notes": ["The indices and the reflectance, at normal incidence, hold well below the gap and above the vibrations, and the polarisability is by Clausius and Mossotti's relation. A single permittivity is a mean over directions, and the single index and the reflectance follow from the mean electronic permittivity. The principal indices are listed lowest first, and the birefringence is their spread.", "Tensors have x along a and y in the plane of a and b, and a Born tensor is that of the atom at its site's listed position, with a row for each direction of the field. An element's sites are numbered in the structure's order.", "The listed frequencies are harmonic, at Γ and transverse, with each degenerate set given once. Stability away from Γ wasn't calculated.", "The remaining notes are on the crystal's structure and ground state.", "The gap in r²SCAN is typically 20 to 30% too narrow, by our tests."], "caution": "Some of these results are doubtful; see the notes after them.", "values": {"static_permittivity": 21.8, "electronic_permittivity": 5.26, "ionic_permittivity": 16.5, "refractive_index": 2.29, "principal_refractive_indices": [2.237, 2.318, 2.322], "birefringence": 0.085, "reflectance_below_the_gap": 0.154, "electronic_polarisability_Å3_per_formula_unit": 37.3, "static_permittivity_tensor": [[16.1, 0, -3.8], [0, 31.2, 0], [-3.8, 0, 18.0]], "electronic_permittivity_tensor": [[5.21, 0, -0.19], [0, 5.39, 0], [-0.19, 0, 5.17]], "born_charges_e": [{"site": "Ca1", "mean": 2.32, "tensor": [[2.75, 0, -0.43], [0, 1.77, 0], [-0.31, 0, 2.44]]}, {"site": "Ca2", "mean": 2.5, "tensor": [[2.72, -0.01, -0.09], [0.05, 2.44, 0.03], [0.23, 0.05, 2.32]]}, {"site": "Ca3", "mean": 2.36, "tensor": [[2.41, 0.23, 0.13], [0.13, 2.72, -0.01], [-0.03, 0.12, 1.94]]}, {"site": "Ca4", "mean": 2.37, "tensor": [[1.93, -0.07, 0.26], [-0.05, 2.52, -0.06], [0.13, -0.02, 2.65]]}, {"site": "Nb", "mean": 3.89, "tensor": [[3.67, 0, -0.95], [0, 4.69, 0], [-0.96, 0, 3.3]]}, {"site": "Si1", "mean": 2.66, "tensor": [[2.26, 0, -0.72], [0, 2.76, 0], [-0.85, 0, 2.95]]}, {"site": "Si2", "mean": 2.46, "tensor": [[2.25, 0, -0.77], [0, 1.92, 0], [-0.87, 0, 3.21]]}, {"site": "N1", "mean": -2.82, "tensor": [[-2.99, 0, 0.13], [0, -2.28, 0], [0.33, 0, -3.18]]}, {"site": "N2", "mean": -2.62, "tensor": [[-3.66, 0, -1.08], [0, -1.96, 0], [-0.66, 0, -2.25]]}, {"site": "N3", "mean": -2.79, "tensor": [[-3.07, 0, 0.25], [0, -2.08, 0], [0.22, 0, -3.21]]}, {"site": "N4", "mean": -3.02, "tensor": [[-3.0, -0.73, 0.71], [-0.83, -3.66, 0.6], [0.51, 0.45, -2.38]]}, {"site": "N5", "mean": -2.92, "tensor": [[-2.57, -0.36, 0.3], [-0.34, -3.17, 0.44], [0.21, 0.41, -3.01]]}, {"site": "N6", "mean": -2.84, "tensor": [[-2.09, -0.09, 0.49], [-0.2, -3.27, -0.13], [0.5, -0.1, -3.15]]}], "infrared_active_frequencies_cm-1": [60, 122, 124, 142, 146, 156, 162, 163, 170, 178, 187, 194, 203, 220, 221, 237, 242, 254, 254, 265, 274, 280, 282, 291, 293, 309, 312, 330, 345, 350, 378, 406, 409, 431, 451, 452, 464, 471, 476, 512, 528, 530, 574, 581, 621, 646, 695, 726, 736, 775, 783, 800, 861, 899], "permittivity_that_each_adds": [3.97, 0.67, 2.23, 0.09, 0.01, 0.33, 0.14, 0.43, 0.16, 0.63, 0.03, 0.92, 0.04, 0.29, 0.13, 0.47, 0.3, 0.43, 0.21, 0.09, 0.15, 0.8, 0.07, 0.01, 0.25, 0.24, 0.07, 0.29, 0.31, 0.1, 0.02, 0.0, 0.34, 0.08, 0.03, 0.28, 0.12, 0.09, 0.32, 0.02, 0.29, 0.08, 0.02, 0.12, 0.02, 0.06, 0.18, 0.04, 0.19, 0.15, 0.05, 0.05, 0.08, 0.01], "other_optical_frequencies_cm-1": [91, 100, 124, 136, 136, 146, 158, 161, 178, 179, 186, 193, 202, 206, 215, 216, 229, 232, 245, 248, 254, 260, 277, 278, 281, 288, 310, 310, 315, 324, 334, 336, 338, 386, 409, 418, 445, 447, 455, 466, 475, 475, 497, 529, 540, 578, 583, 619, 634, 701, 730, 738, 779, 795, 820, 891, 893], "highest_polar_longitudinal_frequency_cm-1": 909}, "structure": {"cell": {"a": 6.022, "b": 9.885, "c": 8.964, "beta": 92}, "sites": [["Ca", "2e", 0.0902, 0.25, 0.1987], ["Ca", "4f", 0.0691, 0.5781, 0.1691], ["Ca", "4f", 0.2488, 0.078, 0.5049], ["Ca", "4f", 0.4321, 0.5558, 0.8336], ["Nb", "2e", 0.7204, 0.25, 0.438], ["Si", "2e", 0.324, 0.25, 0.938], ["Si", "2e", 0.5411, 0.25, 0.7223], ["N", "2e", 0.2467, 0.25, 0.7412], ["N", "2e", 0.4431, 0.25, 0.3332], ["N", "2e", 0.62, 0.25, 0.9158], ["N", "4f", 0.1155, 0.5986, 0.6575], ["N", "4f", 0.2327, 0.1007, 0.0181], ["N", "4f", 0.3664, 0.6098, 0.3695]], "relaxed_in": "r²SCAN", "starting_structure": "a calculated one from the Materials Project"}, "ground_state": {"method": "r²SCAN", "program": "dft", "energy_above_hull_meV_per_atom": 0, "magnetic_order": "none"}, "notes_on_the_results": {"notes": ["The k-mesh may be coarse for the vibrations. It wasn't refined further, since a small error in their forces would change the static permittivity by under 4%.", "Of the 16.5 that the ions add to the mean permittivity, 3.97 comes from the vibration at 60 cm⁻¹ (kinetic energy 87% Ca and 10% N) and 2.23 from that at 124 cm⁻¹ (80% Ca). The polar vibrations' mean frequency, weighted by what each adds and taken over inverse squares, is 106 cm⁻¹.", "The lowest optical vibration's kinetic energy is 87% Ca and 10% N, and the highest one's 68% N and 31% Si.", "The structure's symmetry forbids piezoelectricity."], "on_the_method": {"known_error": "In our tests against measurements, in r²SCAN, electronic permittivities over 5, in transition metals' compounds, were typically 16% too high (12 crystals), and static ones from 20 to 40 were 16% off (20, mostly measured at room temperature)."}}, "run_times": {"this_property": ["r²SCAN DFPT Γ-point phonons, permittivity and Born charges with their ground state (38 atoms, 36 k-points, further k-points of its own for the field's response): 3.7 min on 16 vCPUs (AMD EPYC)."]}}